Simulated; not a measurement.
{"formula": "Ba2BiNbO6", "space_group": "R-3", "property": "elastic stiffness", "method": {"name": "r²SCAN, from the stresses under small strains with the atoms relaxed, at 0 K", "program": "dft", "known_error": "In our tests of r²SCAN on semiconductors and insulators without moments, the bulk modulus was typically 6% from the measured one (167 crystals), and the shear modulus 4%, mostly too high (57)."}, "notes": ["The values leave out spin–orbit coupling.", "The remaining notes are on the crystal's structure and ground state.", "With spin–orbit coupling a gap in r²SCAN is usually too narrow, so it needn't be nearer the real one than the gap without."], "caution": "Some of these results are doubtful; see the notes after them.", "structure": {"cell": {"a": 6.095, "c": 14.709}, "sites": [["Ba", "6c", 0, 0, 0.2512], ["Bi", "3a", 0, 0, 0], ["Nb", "3b", 0, 0, 0.5], ["O", "18f", 0.0297, 0.4612, 0.2446]], "relaxed_in": "r²SCAN", "starting_structure": "a calculated one from the Materials Project"}, "values": {"bulk_modulus_GPa": null, "shear_modulus_GPa": null, "young_modulus_GPa": null, "poisson_ratio": null, "elastically_stable": null, "elastic_constants_GPa": null, "density_g_per_cm3": 7.08}, "ground_state": {"method": "r²SCAN", "program": "dft", "energy_above_hull_meV_per_atom": 22, "magnetic_order": "none"}, "notes_on_the_results": {"notes": ["A strain of about 1% moves atoms by up to 0.22 Å, too far for the stresses to be taken as linear in it, so there are no reliable elastic constants. The crystal is very soft along that motion, or unstable. Atoms of the site O move furthest, one of them roughly along [011], under the strain ε₁ = −1% (x along a and y in the plane of a and b).", "A linear fit to the stresses all the same gives, in GPa, C₁₁ = 153, C₁₂ = 149, C₁₃ = 107, C₃₃ = 173, C₄₄ = 34.4, C₁₄ = 6.3, C₁₅ = 27.1 (atoms relaxed under strains of about 1%, x along a and y in the plane of a and b). By those the crystal would be mechanically unstable, but such a fit can't show that it is. These numbers may be far off, and don't count as results.", "The remaining notes are on the crystal's structure and ground state.", "Without spin–orbit coupling, a wide gap in r²SCAN of an oxide of Bi is typically within about 10% of the measured edge of absorption."]}, "run_times": {"this_property": ["r²SCAN relaxation in a fixed cell for the elastic constants, 2 runs (10 atoms, 5×5×5 k-mesh): 14 s (7 steps) and 20 s (5 steps) on 16 vCPUs.", "r²SCAN relaxation in a fixed cell for the elastic constants, 2 runs (10 atoms, 5×5×5 k-mesh, 6 steps): 74 s to 1.7 min each on 4 vCPUs (Intel Xeon).", "Together these used 21 vCPU-minutes."]}}